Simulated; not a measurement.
{"formula": "LiMgAlF6", "space_group": "P321", "property": "elastic stiffness", "method": {"name": "r²SCAN, from the stresses under strains of about 1% with the atoms relaxed, at 0 K", "program": "dft", "known_error": "In our tests of r²SCAN on semiconductors and insulators without moments, the bulk modulus was typically 6% from the measured one (167 crystals), and the shear modulus 4%, mostly too high (57)."}, "notes": ["The constants are the independent ones, in Voigt's notation, with x along a and y in the plane of a and b.", "The first three moduli are a polycrystal's, as Hill's means of Reuss's and Voigt's bounds, and they give the sound speeds and the Debye temperature. The hydrostatic bulk modulus is a single crystal's, in the limit of zero pressure. The minimum conductivity is Cahill's estimate of what vibrations alone would carry in the same solid fully disordered, at high temperature, and isn't the crystal's.", "An elastically stable crystal can still have unstable vibrations.", "The remaining notes are on the crystal's structure and ground state.", "The gap of a halide in r²SCAN is typically 25 to 35% too narrow, by our tests."], "values": {"bulk_modulus_GPa": 86.4, "shear_modulus_GPa": 50.3, "young_modulus_GPa": 126, "poisson_ratio": 0.26, "elastically_stable": true, "elastic_constants_GPa": {"C11": 159, "C12": 53.7, "C13": 56.7, "C33": 129, "C44": 55.1, "C14": 8.2}, "density_g_per_cm3": 3.19, "hydrostatic_bulk_modulus_GPa": 86.0, "bulk_modulus_bounds_GPa": [86.0, 86.7], "shear_modulus_bounds_GPa": [49.5, 51.2], "universal_anisotropy_index": 0.17, "bulk_over_shear_modulus": 1.72, "young_moduli_along_x_y_z_GPa": [126, 126, 98.4], "linear_compressibilities_along_x_y_z_per_TPa": [3.44, 3.44, 4.74], "longitudinal_sound_speed_km_per_s": 6.94, "transverse_sound_speed_km_per_s": 3.97, "mean_sound_speed_km_per_s": 4.41, "debye_temperature_K": 611, "minimum_lattice_thermal_conductivity_W_per_m_K": 1.8}, "structure": {"cell": {"a": 8.298, "c": 4.508}, "sites": [["Li", "3e", 0.298, 0, 0], ["Mg", "3f", 0.6404, 0, 0.5], ["Al", "1b", 0, 0, 0.5], ["Al", "2d", "1/3", "2/3", 0.0048], ["F", "6g", 0.0959, 0.8862, 0.2801], ["F", "6g", 0.1268, 0.5516, 0.2332], ["F", "6g", 0.2189, 0.7595, 0.7784]], "relaxed_in": "r²SCAN", "starting_structure": "a calculated one from the Materials Project"}, "ground_state": {"method": "r²SCAN", "program": "dft", "energy_above_hull_meV_per_atom": 0, "magnetic_order": "none"}, "run_times": {"this_property": ["r²SCAN relaxation in a fixed cell for the elastic constants, 5 runs (27 atoms, 84 k-points): from 13 s (2 steps) to 31 s (4 steps) on 16 vCPUs (AMD EPYC), summing to 2.0 min."]}}